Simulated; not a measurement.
{"formula": "Mg3Ga8", "space_group": "C2/m", "property": "plasma frequency and Fermi velocity", "method": {"name": "r²SCAN", "program": "The DFT code and BoltzTraP2 26.3.1", "known_error": "In our tests on 28 metals, its plasma frequencies missed the measured ones by 13% in the median and were mostly too high, most of all in the magnets Fe and FeSn, at 1.7 and 2.6 times the measured."}, "notes": ["BoltzTraP2 interpolated the bands from 6493 irreducible k-points. The sums over the Fermi surface are at 300 K, without spin–orbit coupling. The plasma frequency is Drude's, unscreened. All electrons are taken to have one mean free path λ, which isn't calculated. Correlations that make electrons heavier are left out."], "caution": "The crystal's structure or ground state is in some doubt; see the notes after the results.", "values": {"plasma_frequency_eV": 7.3, "rms_fermi_velocity_1e5_m_per_s": 10.7, "resistivity_times_mean_free_path_1e-16_ohm_m2": 10.4, "lowest_plasma_frequency_eV": 6.78, "highest_plasma_frequency_eV": 7.74, "resistivity_times_mean_free_path_along_best_axis_1e-16_ohm_m2": 9.29, "resistivity_times_mean_free_path_along_worst_axis_1e-16_ohm_m2": 11.9}, "structure": {"cell": {"a": 9.686, "b": 3.988, "c": 10.466, "beta": 94.11}, "sites": [["Mg", "2a", 0, 0, 0], ["Mg", "4i", 0.147, 0, 0.6087], ["Ga", "4i", 0.1382, 0, 0.2585], ["Ga", "4i", 0.2849, 0, 0.9099], ["Ga", "4i", 0.428, 0, 0.5945], ["Ga", "4i", 0.4122, 0, 0.1827]], "relaxed_in": "r²SCAN", "starting_structure": "a calculated one from the Alexandria database"}, "ground_state": {"method": "r²SCAN", "program": "dft", "energy_above_hull_meV_per_atom": 86, "magnetic_order": "none"}, "notes_on_the_results": {"notes": ["The plasma frequency is 7.74 eV along b, 7.34 at 14° from a and 6.78 at 14° from the normal to the ab plane, with a root mean square of 7.30. On their own k-mesh, these sums have 0.33 states per eV and atom at the Fermi level.", "The resistivity times λ is 9.29 × 10⁻¹⁶ Ω m² along b, 10.2 at 16° from a and 11.9 at 16° from the normal to the ab plane, with a harmonic mean of 10.4.", "The remaining notes are on the crystal's structure and ground state.", "The crystal's relaxation moved far from the starting structure."]}, "run_times": {"this_property": ["r²SCAN single point with band energies, 12 runs (11 atoms, 225 k-points): from 13 s (bands at 112 k-points) to 57 s (bands at 2,164 k-points) on 16 vCPUs (AMD EPYC), summing to 5.9 min.", "BoltzTraP2, band interpolation and Boltzmann transport, 4 runs (11 atoms): from 20 s (8 bands, 112 irreducible k-points) to 33 s (9 bands, 2,308 irreducible k-points) on 4 vCPUs (AMD EPYC), summing to 96 s.", "BoltzTraP2, band interpolation and Boltzmann transport (11 atoms, 9 bands, 6,493 irreducible k-points): 2.0 min on 32 vCPUs (AMD EPYC).", "Together these used 2.7 vCPU-hours."]}}